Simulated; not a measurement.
{"material": "amorphous Dy₂Zn₂O₅ on GaN", "family": "amorphous insulators on GaN and silicon carbide", "design": {"channel": "GaN", "host": "Zn", "guest": "Dy", "share": 0.5, "nitrogen": 0}, "what": "one cell of amorphous Dy₂Zn₂O₅", "formula": "Dy26Zn26O65", "method": "Quenched from the melt with the learned potential PET-MAD, which also gave the vibrations, and relaxed with its cell in r²SCAN (our DFT code). The gap with vibrations is from one snapshot, so its difference from the gap at rest is noisy. A gap is at Γ. It passes over one filled level for every 20 anions, and up to as many empty ones that are spread over fewer than ten atoms. The optical permittivity is from r²SCAN in VASP.", "check_against_measurements": {"summary": "Barriers for holes were compared with 18 photoemission values from three groups, mostly of simple oxides on GaN. A change of insulator within one group's values was 0.63 eV off, against 1.03 eV for predicting no change, but among the metal oxides alone it was hardly better than predicting no change. Barriers for electrons failed the same check (1.6 eV off, no better than no change), and oxynitrides, the interface's own dipole and the other properties are unchecked.", "properties": {"barrier for holes": {"bar": "missed, with an error in a change of 0.63 eV, where 0.5 was allowed and predicting no change gives 1.03", "least_change_taken_as_resolved": "0.65 eV"}}, "failed": {"barrier for electrons": "an error in a change of 1.63 eV, against a bar of 0.50 and 1.60 for predicting no change"}}, "known_limit": "Against 12 measured cases on GaN and SiC, ten of this method's conduction edges were within about 0.8 eV, as often high as low. MgO's was about 3 eV too low, and that of an oxide of Al and Ti 1.5 eV too high. So a change in the barrier for electrons between insulators was no better than predicting none. Where our DFT code holds a lanthanide's 4f shell in the core, it uses pslibrary's PAW files with an added f projector. That projector was set by agreement with VASP, so a repeat in VASP isn't wholly independent.", "caveats": ["The learned potential treated Dy as Y. DFT has Dy with its 4f shell in the core, so the edges leave out any 4f levels.", "By our own rule, a cell is partly crystallised if its cations' strongest Bragg peak is over half a perfect crystal's. Glassy ones have 0.15 to 0.4 of it, and some lie between.", "The hybrid's gaps of these glasses can miss those of real films by about 2 eV either way. Silica's is 9.9 eV against a measured 8.9 (Afanas'ev and Stesmans, 2000), and MgO's barriers on GaN are 2.3 eV for holes and 0.1 for electrons, against a measured 1.2 and 2.8 (Supardan and colleagues, 2019)."], "quench_ps": 13.8, "partly_crystallised": false, "density_g_cm3": 7.403, "optical_permittivity_zz": 3.96, "gap_ev": {"r2scan": 2.8, "hse06": 3.917, "dielectric_dependent_pbe0": 4.671, "dielectric_dependent_pbe0_with_vibrations": 4.456}, "cations": {"Dy": {"anions_around": 6.385, "median_bond_angstrom": 2.287}, "Zn": {"anions_around": 4.115, "median_bond_angstrom": 1.998}}, "largest_force_left_ev_angstrom": 0.031, "structure_from_learned_potential": {"lattice_angstrom": [[11.689, 0.0, 0.0], [0.0, 11.689, 0.0], [0.0, 0.0, 11.689]], "sites_fractional": [["O", 0.4817, 0.8464, 0.4696], ["O", 0.4984, 0.2458, 0.7798], ["Zn", 0.0242, 0.4677, 0.3459], ["O", 0.2392, 0.1838, 0.5502], ["Dy", 0.7417, 0.7639, 0.8887], ["Dy", 0.9927, 0.8915, 0.6597], ["Dy", 0.7294, 0.5355, 0.2618], ["Dy", 0.6728, 0.1958, 0.4153], ["O", 0.5442, 0.1207, 0.0621], ["Zn", 0.781, 0.3529, 0.7758], ["O", 0.2182, 0.6972, 0.9086], ["Dy", 0.4316, 0.4882, 0.1533], ["Zn", 0.6353, 0.3052, 0.1441], ["O", 0.3824, 0.5278, 0.8076], ["Dy", 0.5041, 0.4477, 0.4563], ["Zn", 0.2596, 0.4876, 0.6901], ["Dy", 0.0631, 0.8181, 0.9228], ["O", 0.4595, 0.079, 0.3033], ["O", 0.5527, 0.8583, 0.2458], ["Dy", 0.9176, 0.1743, 0.6576], ["O", 0.1098, 0.3214, 0.3522], ["Dy", 0.3811, 0.3483, 0.8849], ["O", 0.6896, 0.8336, 0.0665], ["Dy", 0.3791, 0.8972, 0.2935], ["O", 0.7335, 0.0042, 0.3306], ["O", 0.7676, 0.4248, 0.1168], ["Dy", 0.3589, 0.1228, 0.0987], ["Zn", 0.127, 0.14, 0.9562], ["O", 0.5989, 0.58, 0.1383], ["O", 0.2327, 0.3351, 0.7607], ["O", 0.3016, 0.1602, 0.9164], ["O", 0.2524, 0.7607, 0.5719], ["O", 0.5758, 0.3712, 0.2877], ["Dy", 0.2396, 0.1331, 0.7359], ["O", 0.3476, 0.2963, 0.194], ["O", 0.0466, 0.9988, 0.9864], ["O", 0.7817, 0.0864, 0.013], ["O", 0.6112, 0.9788, 0.8345], ["O", 0.1427, 0.8928, 0.768], ["Dy", 0.6998, 0.986, 0.6686], ["Zn", 0.4482, 0.2474, 0.3051], ["Zn", 0.7871, 0.4718, 0.5117], ["Zn", 0.0732, 0.3412, 0.8092], ["Zn", 0.7922, 0.7291, 0.6068], ["O", 0.7513, 0.3084, 0.9291], ["O", 0.0215, 0.8082, 0.4798], ["O", 0.8884, 0.839, 0.9773], ["O", 0.0251, 0.0479, 0.5636], ["Zn", 0.22, 0.3282, 0.4756], ["O", 0.3994, 0.686, 0.0828], ["Zn", 0.2663, 0.7701, 0.1022], ["Dy", 0.9443, 0.5616, 0.7696], ["Zn", 0.1766, 0.8539, 0.4556], ["O", 0.0802, 0.5216, 0.1873], ["O", 0.0309, 0.0845, 0.3179], ["O", 0.6651, 0.5883, 0.4326], ["O", 0.5988, 0.0568, 0.5254], ["O", 0.7314, 0.1864, 0.7133], ["Zn", 0.5609, 0.7046, 0.4604], ["Dy", 0.6631, 0.4896, 0.965], ["O", 0.931, 0.3668, 0.7108], ["Zn", 0.1924, 0.5436, 0.9475], ["O", 0.9257, 0.7487, 0.7676], ["Dy", 0.4089, 0.089, 0.5047], ["O", 0.1678, 0.1594, 0.1147], ["O", 0.469, 0.2602, 0.4683], ["O", 0.827, 0.586, 0.9236], ["O", 0.2635, 0.9873, 0.4201], ["Zn", 0.2223, 0.7416, 0.7394], ["O", 0.9461, 0.8735, 0.2454], ["O", 0.7479, 0.2047, 0.2242], ["O", 0.866, 0.425, 0.3658], ["Dy", 0.0486, 0.7055, 0.2656], ["Dy", 0.9327, 0.4969, 0.0687], ["O", 0.8496, 0.1738, 0.4691], ["O", 0.8761, 0.5907, 0.5857], ["Dy", 0.6656, 0.0086, 0.1523], ["O", 0.6655, 0.7661, 0.703], ["O", 0.3783, 0.0042, 0.6757], ["O", 0.1025, 0.5886, 0.416], ["O", 0.668, 0.3583, 0.5309], ["Zn", 0.1352, 0.0977, 0.448], ["Dy", 0.2882, 0.6203, 0.4448], ["Dy", 0.0957, 0.9837, 0.1656], ["Zn", 0.8427, 0.7993, 0.1331], ["Dy", 0.5417, 0.6155, 0.7261], ["Dy", 0.1661, 0.3422, 0.1625], ["Dy", 0.9252, 0.2458, 0.305], ["O", 0.302, 0.4508, 0.532], ["O", 0.2789, 0.4387, 0.032], ["O", 0.5243, 0.369, 0.0221], ["Zn", 0.5994, 0.3027, 0.6695], ["Dy", 0.6302, 0.1616, 0.8974], ["O", 0.9747, 0.3079, 0.1229], ["O", 0.1221, 0.595, 0.6911], ["Zn", 0.3998, 0.6719, 0.9143], ["O", 0.4034, 0.542, 0.3259], ["O", 0.8727, 0.0067, 0.7551], ["O", 0.6536, 0.4622, 0.7591], ["Zn", 0.8878, 0.0036, 0.9228], ["O", 0.2901, 0.9477, 0.1368], ["Dy", 0.9013, 0.9675, 0.4049], ["Zn", 0.4687, 0.9236, 0.7967], ["O", 0.4611, 0.6114, 0.5564], ["O", 0.1086, 0.7896, 0.1062], ["Zn", 0.6107, 0.9303, 0.4004], ["Zn", 0.3882, 0.8431, 0.6087], ["O", 0.8105, 0.8838, 0.5518], ["O", 0.5804, 0.6565, 0.9076], ["Zn", 0.0367, 0.6479, 0.5518], ["Zn", 0.5619, 0.7408, 0.1221], ["Zn", 0.8389, 0.2388, 0.0571], ["O", 0.4065, 0.7751, 0.7695], ["O", 0.8728, 0.6429, 0.1935], ["O", 0.0468, 0.4722, 0.9114], ["O", 0.2367, 0.7643, 0.3147], ["O", 0.0623, 0.1743, 0.8052]]}, "structure_after_r2scan": {"lattice_angstrom": [[11.566, -0.043, -0.336], [-0.043, 11.608, -0.043], [-0.336, -0.043, 11.646]], "sites_fractional": [["O", 0.4868, 0.902, 0.4873], ["O", 0.5071, 0.2634, 0.7729], ["Zn", 0.0441, 0.4612, 0.3526], ["O", 0.2306, 0.1766, 0.574], ["Dy", 0.7338, 0.7833, 0.893], ["Dy", 0.972, 0.8681, 0.653], ["Dy", 0.7417, 0.5233, 0.2761], ["Dy", 0.6822, 0.1922, 0.4009], ["O", 0.556, 0.1335, 0.0607], ["Zn", 0.7554, 0.3499, 0.7532], ["O", 0.2199, 0.6974, 0.9119], ["Dy", 0.4311, 0.4894, 0.1462], ["Zn", 0.6275, 0.2988, 0.1425], ["O", 0.4008, 0.5263, 0.804], ["Dy", 0.5152, 0.4445, 0.4687], ["Zn", 0.2556, 0.5069, 0.6891], ["Dy", 0.0549, 0.8137, 0.9226], ["O", 0.4557, 0.0795, 0.2894], ["O", 0.5437, 0.8002, 0.2865], ["Dy", 0.9126, 0.1654, 0.6569], ["O", 0.1335, 0.3185, 0.3556], ["Dy", 0.3751, 0.3441, 0.8782], ["O", 0.6803, 0.8422, 0.0817], ["Dy", 0.3802, 0.9014, 0.3007], ["O", 0.7209, 0.0066, 0.3279], ["O", 0.774, 0.4196, 0.1213], ["Dy", 0.365, 0.1202, 0.0981], ["Zn", 0.1302, 0.1507, 0.9552], ["O", 0.6065, 0.5737, 0.1479], ["O", 0.208, 0.3886, 0.7912], ["O", 0.2961, 0.1561, 0.9066], ["O", 0.2598, 0.7612, 0.5717], ["O", 0.5899, 0.3539, 0.3029], ["Dy", 0.2053, 0.0748, 0.7339], ["O", 0.3601, 0.3012, 0.1835], ["O", 0.0583, 0.9997, 0.9764], ["O", 0.7945, 0.1025, 0.002], ["O", 0.6173, 0.9724, 0.8378], ["O", 0.1331, 0.8943, 0.763], ["Dy", 0.6862, 0.9713, 0.6623], ["Zn", 0.4436, 0.2446, 0.3108], ["Zn", 0.8248, 0.4381, 0.5355], ["Zn", 0.0493, 0.3501, 0.7977], ["Zn", 0.742, 0.7044, 0.5579], ["O", 0.747, 0.3245, 0.917], ["O", 0.0158, 0.8089, 0.472], ["O", 0.883, 0.8584, 0.9885], ["O", 0.0301, 0.035, 0.5772], ["Zn", 0.2545, 0.3175, 0.4896], ["O", 0.402, 0.681, 0.0832], ["Zn", 0.2634, 0.762, 0.0896], ["Dy", 0.8966, 0.5673, 0.78], ["Zn", 0.1765, 0.8571, 0.4627], ["O", 0.089, 0.5262, 0.2], ["O", 0.0319, 0.0828, 0.317], ["O", 0.6707, 0.5903, 0.4388], ["O", 0.5973, 0.0997, 0.5422], ["O", 0.7354, 0.175, 0.7232], ["Zn", 0.5333, 0.6733, 0.3843], ["Dy", 0.666, 0.4982, 0.9705], ["O", 0.9097, 0.3667, 0.6838], ["Zn", 0.1817, 0.5306, 0.9144], ["O", 0.9219, 0.7508, 0.7889], ["Dy", 0.4024, 0.0808, 0.5194], ["O", 0.1748, 0.1598, 0.118], ["O", 0.4299, 0.2696, 0.4713], ["O", 0.8232, 0.6119, 0.9527], ["O", 0.2562, 0.9925, 0.4138], ["Zn", 0.2254, 0.7497, 0.7389], ["O", 0.9449, 0.8806, 0.2419], ["O", 0.7615, 0.2023, 0.2195], ["O", 0.8829, 0.4152, 0.3789], ["Dy", 0.0494, 0.7107, 0.2749], ["Dy", 0.9379, 0.5053, 0.0766], ["O", 0.8589, 0.1666, 0.4635], ["O", 0.8711, 0.5979, 0.5859], ["Dy", 0.6932, 0.0267, 0.1392], ["O", 0.6674, 0.7709, 0.6981], ["O", 0.3744, 0.0102, 0.689], ["O", 0.1034, 0.5928, 0.4265], ["O", 0.6742, 0.3488, 0.5392], ["Zn", 0.1305, 0.1015, 0.4557], ["Dy", 0.2897, 0.6205, 0.4447], ["Dy", 0.1004, 0.9828, 0.1631], ["Zn", 0.8393, 0.7922, 0.1349], ["Dy", 0.5478, 0.6201, 0.7267], ["Dy", 0.1751, 0.3464, 0.163], ["Dy", 0.9384, 0.2458, 0.301], ["O", 0.3176, 0.4606, 0.5448], ["O", 0.2739, 0.4443, 0.0281], ["O", 0.5225, 0.3764, 0.0197], ["Zn", 0.5895, 0.2403, 0.6386], ["Dy", 0.6328, 0.1676, 0.889], ["O", 0.984, 0.3134, 0.1242], ["O", 0.1189, 0.6107, 0.6995], ["Zn", 0.4001, 0.6649, 0.9126], ["O", 0.4195, 0.5442, 0.3299], ["O", 0.8641, 0.9914, 0.7432], ["O", 0.7002, 0.5086, 0.7617], ["Zn", 0.8953, 0.0132, 0.914], ["O", 0.2948, 0.9428, 0.1326], ["Dy", 0.9015, 0.9673, 0.3998], ["Zn", 0.4652, 0.9243, 0.7981], ["O", 0.4738, 0.6421, 0.5427], ["O", 0.1044, 0.7859, 0.109], ["Zn", 0.631, 0.8994, 0.4066], ["Zn", 0.4204, 0.805, 0.5964], ["O", 0.7793, 0.8723, 0.5233], ["O", 0.581, 0.6666, 0.9122], ["Zn", 0.0295, 0.6378, 0.5579], ["Zn", 0.5641, 0.7343, 0.1243], ["Zn", 0.8403, 0.261, 0.0487], ["O", 0.4084, 0.7722, 0.767], ["O", 0.8727, 0.6414, 0.2085], ["O", 0.0178, 0.4782, 0.9078], ["O", 0.2396, 0.7671, 0.3218], ["O", 0.0502, 0.1819, 0.8042]]}, "run_times": ["r²SCAN and HSE06 on the channel's crystal in our DFT code (4 atoms): 11 s on 16 vCPUs (Intel Xeon).", "melt, quench and vibrations of the glass with PET-MAD, 6 runs (117 atoms): 1,708 to 1,811 s each on 4 vCPUs (AMD EPYC).", "r²SCAN relaxation of the glass in our DFT code, 6 runs (117 atoms): 115 to 1,409 s each on 16 vCPUs (AMD EPYC).", "levels of the glass in our DFT code, once with HSE06 and twice with dielectric-dependent PBE0, 6 runs (117 atoms): 348 to 911 s each on 16 vCPUs (AMD EPYC, Intel Xeon).", "melt and quench of the insulator on the channel with PET-MAD, 10 runs (294 atoms): 773 to 1,813 s each on 16 vCPUs (AMD EPYC, Intel Xeon).", "r²SCAN relaxation of the stack in our DFT code, 10 runs (384 atoms): 349 to 918 s each on 16 vCPUs (AMD EPYC)."]}